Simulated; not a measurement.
{"property": "hyperfine couplings of a paramagnetic defect, as ESR and ENDOR would see them", "host": "silicon", "formula": "Si", "defect": "Bi on a site of Si next to a vacancy of Si", "symbol": "Bi_Si–v_Si", "charge": 1, "spin_S": "1", "method": "Every coupling is calculated by DFT, and not measured, in the plane-wave PAW program VASP 6.6.1 (a patched build), with the tensors as in Szász, Hornos, Marsman and Gali (Phys. Rev. B 88, 075202). Each is under its method's name: the screened hybrid HSE06; DD-PBE0, an unscreened hybrid with a share of 1/ε∞ = 0.089 of exact exchange (with ε∞ from HSE06 in our DFT code); the meta-GGA r²SCAN; or the GGA PBEsol. With less exact exchange a trapped carrier tends to spread further. The cell has 216 sites, on r²SCAN's lattice from our DFT code, with the Γ point alone, a cutoff of 400 eV and the PAW files Bi_d and Si_GW. The starting structure and the spin came from an earlier search over sites, shapes and spins, in r²SCAN and HSE06 in our DFT code. HSE06 relaxed it at that spin, aiming at forces under 0.05 eV/Å. Each method was then made self-consistent at that one structure and spin, from HSE06's orbitals. To show the one k-point's error, which is probably smaller in the hybrids, PBEsol was also run on a 2×2×2 Monkhorst–Pack mesh. It leaves out the frozen core's polarisation at Bi and Si. No quadrupole coupling is given for Bi, as the field gradient there depends too much on the PAW file or on spin–orbit coupling. The calculation is scalar-relativistic, with no spin–orbit coupling, and so has no g shift and no orbital term. It has no vibrations either. Nuclear spins, moments and abundances are from EasySpin's table, after Stone (IAEA INDC(NDS)-0658 and 0650).", "lab_check": "For nuclei other than transition-metal guests' own, the method passed its check against 73 measured couplings of 45 centres: HSE06's median error in a coupling's size was 7%, with 65 within 30%. DD-PBE0's was 7%, r²SCAN's 10% and PBEsol's 19%. HSE06's median error in 16 measured quadrupole couplings' sizes was 8%, and 58 of 71 centres had the point group of their source's model. Signs weren't checked, and many of the measured values were read from abstracts or from others' tables. Another 8 measured centres have no finished calculation.", "known_error": "In tests in HSE06 on a few centres, the largest coupling of the atom with the most spin changed by up to 7% in a cell twice as large (5 centres, in SiC, AlN, Si₃N₄ and HfO₂), by up to 3% with a higher cutoff and finer grids (9 centres), and by under 1% when relaxed further (10). In the first two of those tests, weaker couplings changed by up to 11% and 6%. All of those were at the Γ point. For five more centres in smaller cells of InGaZnO₄, In₂O₃ and ZnO, three of them at a mean-value point, the higher cutoff and finer grids changed none by over 4%. In narrower gaps the spin reaches further, and the errors are larger: for Se⁺ in Si, in PBEsol, 512 sites on a mesh changed the nearest Si's coupling by about 20%, and a weaker one by over a factor of two. Each PAW file was tested on a few small radicals or free ions, against all-electron X2C in PySCF in the same functional, with the coupling's operator by our own code. Each isotope below has VASP's error in a for the worst test with s-like spin, and for the worst with pure p or d spin, whose a comes from polarisation alone, where there was such a test. Those errors are percentages of the all-electron HSE06 value, and a positive one lies on the side away from zero. With p or d spin, much of r²SCAN's and PBEsol's difference from HSE06 in a is this error in the core's treatment, so b and the atoms' spins compare the functionals more fairly. The field gradients weren't tested in that way. Quadrupole couplings of B, Zn, Ga, Ge and In may be somewhat off. Searching 61 defects again, with three times the random moves, found a lower state at 7 of their 183 stable charges (4%).", "definitions": "Couplings are for H = S·A·I, with the state's whole spin S, and include the sign of the isotope's magnetic moment. The isotropic part a is the contact term. The axial part b is half of the dipolar principal value of largest size, so an axial tensor has a + 2b along its axis and a − b across it. At g = 2, 28.0 MHz splits a line by 1 mT. Vzz is the electric field gradient's principal value of largest size, and η is |Vxx − Vyy|/|Vzz|. In the methods other than HSE06, b and Vzz are from the principal values whose axes lie nearest to HSE06's. An atom's spin is the net spin, in electrons, of all the space that is nearer to it than to any other atom, so a vacancy's is shared among its neighbours. The parts by angular momentum are those within its PAW sphere, which misses much of a diffuse orbital and can take in some of a neighbour's. Places are in Å from the defect's middle. They and the axes are in the Cartesian frame of the primitive cell below. A small v is a vacancy.", "notes": ["Another state, with S = 0, was relaxed too, and in HSE06 lies 0.03 eV below this one, which is too close to tell which is the ground state.", "In PBEsol and PBEsol on the mesh a level is partly filled, or a filled one lies above an empty one, so there the state isn't a gapped ground state at this spin."], "structure_in_HSE06": {"in_words": "One Bi lies 0.73 Å from a 4-fold site of Si, with 6 Si at 2.74 to 3.36 Å. A 4-fold site of Si is empty, 1.62 Å from the Bi.", "atoms_as_element_x_y_z_spin": ["Bi 0.46 0.48 -0.46 0.04", "Si 0.94 -1.83 1.86 0.46", "Si -1.86 -1.83 -0.95 0.46", "Si -1.88 0.99 1.88 0.03", "Si -0.54 2.26 -2.28 0.12", "Si 2.28 2.26 0.54 0.12", "Si 2.27 -0.57 -2.27 0.03"]}, "spin_on_all_atoms_by_element": {"HSE06": {"Bi": 0.04, "Si": 1.96}, "DD-PBE0": {"Bi": 0.05, "Si": 1.95}, "r²SCAN": {"Bi": 0.02, "Si": 1.98}, "PBEsol": {"Bi": 0.06, "Si": 1.94}, "PBEsol on the mesh": {"Bi": 0.07, "Si": 1.93}}, "isotopes": {"²⁰⁹Bi": {"I": "9/2", "γ/2π_MHz/T": 6.962, "Q_barn": -0.516, "natural_abundance_percent": 100.0, "tests_on_radicals": {"with s-like spin": {"all_electron_a_in_HSE06_MHz": 4787, "VASP's_error_percent": {"HSE06": 11, "r²SCAN": 16, "PBEsol": 15}}, "with pure p spin": {"all_electron_a_in_HSE06_MHz": -1416, "VASP's_error_percent": {"HSE06": 11, "r²SCAN": 11, "PBEsol": 9}}, "VASP's_error_in_b_in_HSE06_percent": 3}}, "²⁹Si": {"I": "1/2", "γ/2π_MHz/T": -8.465, "natural_abundance_percent": 4.6832, "tests_on_radicals": {"with s-like spin": {"all_electron_a_in_HSE06_MHz": -416, "VASP's_error_percent": {"HSE06": 1, "r²SCAN": -5, "PBEsol": 2}}, "with pure p spin": {"all_electron_a_in_HSE06_MHz": -145, "VASP's_error_percent": {"HSE06": 3, "r²SCAN": -15, "PBEsol": 8}}, "VASP's_error_in_b_in_HSE06_percent": -1}}}, "about_the_shells": "No symmetry was imposed on the runs. The approximate point group has those of the crystal's operations that keep the nearby atoms within 0.07 Å (0.2 Å in a flexible network, if its bonds match), and the main spins and their couplings within 15%, in HSE06 or on a mesh if one was run. Spins and tensors are averaged over it, since the supercell and its k-point often have less symmetry than the defect. Where they split like nuclei by more than that, the group found is too low. A shell is the nuclei of one element that lie about as far from the defect's middle and whose principal values match within about 5% of the largest, by symmetry or by chance. Its values are their mean, and its place, neighbours and axis are those of one of them. Only the defect's own atoms, those with the most spin and the most strongly coupled are given, and none that lies nearly as close to the defect's image in the next cell. The values are for one frozen structure, whose spin can be gathered on fewer atoms than ESR finds. A real centre that hops or tunnels between like distortions shows their average, and one on another of the host's sites may differ.", "approximate_point_group": "Cs", "shells": [{"nucleus": "²⁰⁹Bi", "count": 1, "role": "the defect's own", "place_Å": "0.46 0.48 -0.46", "from_the_nearest_atom_with_the_most_spin_Å": 3.31, "neighbours": "3 Si at 2.74 to 2.77 Å", "spin_on_each_atom": {"HSE06": 0.042, "DD-PBE0": 0.052, "r²SCAN": 0.02, "PBEsol": 0.056, "PBEsol on the mesh": 0.069}, "spin_in_its_sphere_in_HSE06": {"s": 0.052, "p": -0.029, "d": 0.013}, "isotropic_a_MHz": {"HSE06": 3114, "DD-PBE0": 2856, "r²SCAN": 3110, "PBEsol": 2203, "PBEsol on the mesh": 2651}, "axial_b_MHz": {"HSE06": 27.3, "DD-PBE0": 20.5, "r²SCAN": 26.7, "PBEsol": 13.7, "PBEsol on the mesh": 16.5}, "principal_values_in_HSE06_MHz": [3169, 3098, 3076], "axis_of_b_in_HSE06": "0.70 0.11 -0.70"}, {"nucleus": "²⁹Si", "count": 2, "role": "the one with the most spin in HSE06", "place_Å": "-1.86 -1.83 -0.95", "neighbours": "3 Si at 2.34 to 2.35 Å", "spin_on_each_atom": {"HSE06": 0.458, "DD-PBE0": 0.393, "r²SCAN": 0.433, "PBEsol": 0.303, "PBEsol on the mesh": 0.301}, "spin_in_its_sphere_in_HSE06": {"s": 0.03, "p": 0.153}, "isotropic_a_MHz": {"HSE06": -124, "DD-PBE0": -104, "r²SCAN": -133, "PBEsol": -88.7, "PBEsol on the mesh": -83.9}, "axial_b_MHz": {"HSE06": -24.3, "DD-PBE0": -21.0, "r²SCAN": -23.2, "PBEsol": -15.9, "PBEsol on the mesh": -15.6}, "principal_values_in_HSE06_MHz": [-173, -100, -99.9], "axis_of_b_in_HSE06": "0.60 0.58 0.55"}, {"nucleus": "²⁹Si", "count": 2, "place_Å": "2.28 2.26 0.54", "from_the_nearest_atom_with_the_most_spin_Å": 4.5, "neighbours": "3 Si at 2.34 to 2.36 Å and 1 Bi at 2.74 Å", "spin_on_each_atom": {"HSE06": 0.12, "DD-PBE0": 0.11, "r²SCAN": 0.121, "PBEsol": 0.089, "PBEsol on the mesh": 0.093}, "spin_in_its_sphere_in_HSE06": {"s": 0.007, "p": 0.045}, "isotropic_a_MHz": {"HSE06": -29.0, "DD-PBE0": -24.3, "r²SCAN": -33.2, "PBEsol": -19.4, "PBEsol on the mesh": -25.2}, "axial_b_MHz": {"HSE06": -7.14, "DD-PBE0": -6.52, "r²SCAN": -7.16, "PBEsol": -5.23, "PBEsol on the mesh": -5.21}, "principal_values_in_HSE06_MHz": [-43.3, -22.0, -21.8], "axis_of_b_in_HSE06": "0.65 0.61 0.46"}, {"nucleus": "²⁹Si", "count": 2, "place_Å": "-4.54 -4.56 -0.90", "from_the_nearest_atom_with_the_most_spin_Å": 3.83, "neighbours": "4 Si at 2.36 to 2.37 Å", "spin_on_each_atom": {"HSE06": 0.033, "DD-PBE0": 0.031, "r²SCAN": 0.032, "PBEsol": 0.027, "PBEsol on the mesh": 0.027}, "spin_in_its_sphere_in_HSE06": {"s": 0.003, "p": 0.012, "d": 0.001}, "isotropic_a_MHz": {"HSE06": -11.2, "DD-PBE0": -9.49, "r²SCAN": -12.1, "PBEsol": -8.14, "PBEsol on the mesh": -9.55}, "axial_b_MHz": {"HSE06": -2.14, "DD-PBE0": -1.97, "r²SCAN": -2.07, "PBEsol": -1.6, "PBEsol on the mesh": -1.52}, "principal_values_in_HSE06_MHz": [-15.5, -9.25, -8.9], "axis_of_b_in_HSE06": "0.61 0.59 0.52"}, {"nucleus": "²⁹Si", "count": 4, "place_Å": "-4.56 -1.85 -3.64", "from_the_nearest_atom_with_the_most_spin_Å": 3.82, "neighbours": "4 Si at 2.35 to 2.36 Å", "spin_on_each_atom": {"HSE06": 0.031, "DD-PBE0": 0.03, "r²SCAN": 0.031, "PBEsol": 0.028, "PBEsol on the mesh": 0.025}, "spin_in_its_sphere_in_HSE06": {"s": 0.003, "p": 0.011, "d": 0.001}, "isotropic_a_MHz": {"HSE06": -10.7, "DD-PBE0": -9.35, "r²SCAN": -11.6, "PBEsol": -7.98, "PBEsol on the mesh": -9.13}, "axial_b_MHz": {"HSE06": -2.04, "DD-PBE0": -1.93, "r²SCAN": -2.01, "PBEsol": -1.67, "PBEsol on the mesh": -1.49}, "principal_values_in_HSE06_MHz": [-14.8, -8.84, -8.5], "axis_of_b_in_HSE06": "0.60 0.56 0.57"}, {"nucleus": "²⁹Si", "count": 1, "caution": "Some of these results are doubtful; see the notes after them.", "place_Å": "2.27 -0.57 -2.27", "from_the_nearest_atom_with_the_most_spin_Å": 4.52, "neighbours": "3 Si at 2.34 to 2.37 Å and 1 Bi at 2.77 Å", "spin_on_each_atom": {"HSE06": 0.026, "DD-PBE0": 0.033, "r²SCAN": 0.03, "PBEsol": 0.034, "PBEsol on the mesh": 0.061}, "spin_in_its_sphere_in_HSE06": {"s": 0.001, "p": 0.009}, "isotropic_a_MHz": {"HSE06": -3.62, "DD-PBE0": -4.77, "r²SCAN": -5.53, "PBEsol": -4.68, "PBEsol on the mesh": -15.6}, "axial_b_MHz": {"HSE06": -1.63, "DD-PBE0": -2.01, "r²SCAN": -1.82, "PBEsol": -1.94, "PBEsol on the mesh": -3.21}, "principal_values_in_HSE06_MHz": [-6.88, -2.41, -1.57], "axis_of_b_in_HSE06": "0.70 -0.16 -0.70", "notes_on_the_results": {"caution": ["Between the one k-point and the mesh, PBEsol differs by over a third in this shell's largest hyperfine coupling, so every method is rough there."]}}, {"nucleus": "²⁹Si", "count": 2, "place_Å": "-5.92 -0.48 -4.99", "from_the_nearest_atom_with_the_most_spin_Å": 5.89, "neighbours": "4 Si at 2.35 to 2.36 Å", "spin_on_each_atom": {"HSE06": 0.014, "DD-PBE0": 0.015, "r²SCAN": 0.015, "PBEsol": 0.014, "PBEsol on the mesh": 0.011}, "spin_in_its_sphere_in_HSE06": {"s": 0.001, "p": 0.005, "d": 0.001}, "isotropic_a_MHz": {"HSE06": -5.1, "DD-PBE0": -4.91, "r²SCAN": -5.77, "PBEsol": -5.25, "PBEsol on the mesh": -5.2}, "axial_b_MHz": {"HSE06": -0.88, "DD-PBE0": -0.89, "r²SCAN": -0.9, "PBEsol": -0.85, "PBEsol on the mesh": -0.56}, "principal_values_in_HSE06_MHz": [-6.87, -4.25, -4.17], "axis_of_b_in_HSE06": "0.65 -0.41 0.64"}, {"nucleus": "²⁹Si", "count": 2, "place_Å": "-5.91 -5.92 0.46", "from_the_nearest_atom_with_the_most_spin_Å": 5.92, "neighbours": "4 Si at 2.36 Å", "spin_on_each_atom": {"HSE06": 0.016, "DD-PBE0": 0.017, "r²SCAN": 0.017, "PBEsol": 0.017, "PBEsol on the mesh": 0.015}, "spin_in_its_sphere_in_HSE06": {"s": 0.001, "p": 0.007}, "isotropic_a_MHz": {"HSE06": -4.61, "DD-PBE0": -4.16, "r²SCAN": -5.43, "PBEsol": -4.05, "PBEsol on the mesh": -6.01}, "axial_b_MHz": {"HSE06": -1.11, "DD-PBE0": -1.15, "r²SCAN": -1.18, "PBEsol": -1.12, "PBEsol on the mesh": -0.82}, "principal_values_in_HSE06_MHz": [-6.84, -3.55, -3.43], "axis_of_b_in_HSE06": "0.66 0.64 -0.39"}], "zero_field_splitting": {"about": "It's for H = D(Sz² − S(S+1)/3) + E(Sx² − Sy²), and has only the electrons' magnetic dipole interaction, in one spin-polarised determinant. That leaves out spin–orbit coupling, which matters beside heavier atoms, or where two spins share one atom or a diatomic. It isn't corrected for spin contamination, which can change it by tens of per cent. A D or an E under about 150 MHz can be wholly the supercell's, and where E is near D/3, D's sign means little. Unless symmetry makes it zero, a small E beside a large D is rough, and is given only as a bound. It missed its check against 8 measured centres in diamond, SiC and h-BN: HSE06's median error in D's size was 42%, with 6 too large, and PBEsol's was 23%.", "D_MHz": {"HSE06": -580, "DD-PBE0": -411, "r²SCAN": -475, "PBEsol": -246}, "size_of_E_MHz": {"HSE06": 33, "DD-PBE0": 55, "r²SCAN": 29, "PBEsol": 71}, "axis_in_HSE06": "0.71 0.00 0.71"}, "agreement_between_methods": {"about": "Each is against HSE06. The overlap is 1 − Σ|s − s′|/Σ(|s| + |s′|) over all atoms, and is 1 where their spins are the same. The counts and the mean are over the shells above that have a principal value of 5 MHz or more in HSE06, and the mean is of the changes' sizes, in the principal value whose axis lies nearest to that of HSE06's largest.", "DD-PBE0": {"overlap_of_the_atoms'_spins": 0.92, "shells_with_the_same_sign_of_a": "8 of 8", "same_strongest_shell": true, "mean_change_in_the_largest_principal_value_percent": 12}, "r²SCAN": {"overlap_of_the_atoms'_spins": 0.95, "shells_with_the_same_sign_of_a": "8 of 8", "same_strongest_shell": true, "mean_change_in_the_largest_principal_value_percent": 10}, "PBEsol": {"overlap_of_the_atoms'_spins": 0.8, "shells_with_the_same_sign_of_a": "8 of 8", "same_strongest_shell": true, "mean_change_in_the_largest_principal_value_percent": 22}}, "host_crystal": {"space_group": "Fd-3m", "primitive_cell_Å": ["0.0000 2.7221 -2.7221", "-2.7221 -2.7221 0.0000", "0.0000 2.7221 2.7221"], "supercell_matrix": [[-3, -6, -3], [-3, 0, 3], [-3, 0, -3]], "nearest_image_Å": 16.3}, "run_times": ["a rough start in PBEsol or PBEsol+U, an HSE06 relaxation, and the couplings in HSE06 and then in the three other methods, and in PBEsol on a mesh, in VASP (215 atoms): 7,154 s on 32 vCPUs (AMD EPYC).", "a rough start in PBEsol or PBEsol+U and an HSE06 relaxation of the other state, in VASP (215 atoms): 2,623 s on 32 vCPUs (AMD EPYC)."]}